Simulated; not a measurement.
{"molecule": "Si(NH2)(OMe)3", "what": "How aminotrimethoxysilane ionises, takes up an electron and breaks into ions, in the gas", "formula": "C3H11NO3Si", "ligands": {"NH2": "amido", "OMe": "methoxo"}, "about": "Each species is calculated as one molecule in vacuum, in its lowest form found. Molecules are chosen to fill series, and some have never been made.", "series": ["The ions of Si(OMe)3X, in the gas", "The ions of Si(NH2)X3, in the gas", "The ions of Si(NH2)₄₋ₙ(OMe)ₙ, in the gas", "The ions of Si(NH2)(OMe)ₙ, in the gas", "Ions by the loss of X from Si(OMe)3X, in the gas", "Ions by the loss of NH2 from Si(NH2)X3, in the gas", "Ions by the loss of NH2 from Si(NH2)(OMe)ₙ, in the gas", "Ions by the loss of OMe from Si(OMe)3X, in the gas", "Ions by the loss of X from Si(NH2)X3, in the gas", "Ions by the loss of OMe from Si(NH2)(OMe)ₙ, in the gas"], "method": {"program": "PySCF 2.15.1, with density fitting. Our own code converges most of its orbitals, by direct minimisation, moves the atoms, and does some of its sums in a faster order.", "structures": "Relaxed in ωB97X-D3(BJ) and def2-TZVP (def2-SVP on C and H past 12 atoms), with core potentials beyond Kr, and with diffuse s and p functions for an anion. Differences of its forces gave the harmonic vibrations. Hirshfeld's charges and spins rest on spherical, spin-restricted Hartree–Fock atoms in their ground configurations, with fractional fillings.", "search": "A neutral's shapes, conformers and spins were searched with the learned potential OrbMol-v2, and then with DFT. Each ion was relaxed in its likely spins, first in def2-SVP, from the neutral's structure, from forms that the potential proposed and, with up to 8 atoms, from stretched and bent ones. It's the lowest form that any start reached, even if its bonds changed. Other isomers weren't searched for, and may lie lower.", "energies": "Differences of single points on those structures, with all electrons and scalar relativity (X2C), in x2c-TZVPPall with diffuse s, p and d functions (on H, x2c-TZVPall with a diffuse s). Each electronic state is the lowest found in ωB97X-D3(BJ), and the other methods start from it. Open shells are unrestricted, and so is a singlet where that was found to lower it. The main method is ωB97M-V, whose VV10 term is added after convergence, and B2GP-PLYP is a double hybrid. Each species has the spin that is lowest in ωB97M-V, unless all three other functionals put another lower. PBE0, and r²SCAN more so, tend to spread a hole or an extra electron too widely, which makes such ions too stable. An anion counts only if it holds its electron, in ωB97M-V and at its own structure, since the energy of one that doesn't depends on the basis.", "CCSD(T)": "On BHandHLYP's determinant of the same state, in x2c-QZVPPall with diffuse s to f functions (on H, x2c-TZVPPall with diffuse s and p). The empty orbitals are cut to the natural ones with fillings over about 10⁻⁴, and MP2 adds the rest. The valence is correlated, with the outer core of groups 1 to 12 and the filled d shell of groups 13 and 14. It isn't extrapolated to a complete basis.", "shared_terms": "Every method's value includes the same spin–orbit shift, from two-component X2C with Boettger's screening, in a split-valence basis, with 30% exact and 70% non-collinear Slater exchange, whose spin part is scaled where a transition metal's spin would otherwise change. In tests that scaling itself lowered a state by up to 0.14 eV (2% of an ionisation energy), and which states had it isn't recorded. The shift can also miss much of a degenerate level's lowering, which matters most in small radicals of heavy metals. Adiabatic values and thresholds are for 0 K, with the same unscaled zero-point energies. Vertical ones have none. An affinity is positive where the anion lies below the neutral.", "neutrals_whose_search_was_refined_in_PBE0-D3(BJ)_in_dft": ["Si(NH2)(OMe)3", "Si(OMe)3", "NH2", "Si(NH2)(OMe)2", "OCH3"]}, "checks_against_measurements": ["On 58 measured vertical ionisation energies of main-group molecules (all closed-shell, and mostly halides, hydrides and organics), ωB97M-V is off by a mean of 0.14 eV (1.3%), which passes the limit of 3% that was set beforehand, as do its trends. It had no case like this one, so this counts as unchecked.", "On 34 measured adiabatic ionisation energies of main-group molecules (mostly small hydrides, halides and alkyls, and none of Ga, In, Sn or Zn), ωB97M-V is off by a mean of 0.16 eV (1.6%), which passes the limit of 3% that was set beforehand, as do its trends. It had no case like this one, so this counts as unchecked.", "On 16 measured thresholds of dissociative ionisation (of halomethanes, three hydrides and three carbonyls), ωB97M-V is off by a mean of 0.25 eV (2.1%), which passes the limit of 3% that was set beforehand, as do its trends. It had no case like this one, so this counts as unchecked.", "Vertical affinities and the other thresholds have no check of their own."], "check_of_the_search": "120 of these molecules, of up to 25 atoms, were drawn at random and calculated again from other starts, with twice the search. Of 63 main-group ones, 59 kept their ionisation energies and adiabatic affinity within 0.05 eV (about 0.5% of an ionisation energy), and in 1 a value changed by over 0.2 eV or only one search found the ion. Of 57 with a transition metal, 54 kept their ionisation energies and adiabatic affinity within 0.05 eV (about 0.5% of an ionisation energy), and in none a value changed by over 0.2 eV or only one search found the ion.", "check_in_a_second_code": "Psi4 1.11 repeated ωB97M-V's single points for 56 small molecules drawn at random, from its own first guess and with no search for the electronic state. Of 99 adiabatic ionisation energies and affinities, 88 agree within 0.02 eV (about 0.2% of an ionisation energy, or 1% of an affinity), and 9 differ by over 0.1 eV. In 8 of those Psi4's total energies are the higher, as they would be if it stopped in a higher state. The median difference is 0.3 meV. ", "ionisation": {"vertical_ionisation_energy": {"eV": {"ωB97M-V": 9.87, "PBE0-D3(BJ)": 9.47, "r²SCAN-D4": 9.08, "B2GP-PLYP-D3(BJ)": 9.88, "CCSD(T)": 9.95}, "agreement": "They agree on its sign, and span 0.87 eV (9% of ωB97M-V's).", "of_which_eV": {"spin–orbit": 0.0}}, "adiabatic_ionisation_energy": {"eV": {"ωB97M-V": 9.01, "PBE0-D3(BJ)": 8.81, "r²SCAN-D4": 8.62, "B2GP-PLYP-D3(BJ)": 8.94, "CCSD(T)": 9.05}, "agreement": "They agree on its sign, and span 0.43 eV (5% of ωB97M-V's).", "of_which_eV": {"zero-point": -0.03, "spin–orbit": 0.0}}, "the_ion's_relaxation_from_the_neutral's_structure_in_ωB97M-V_eV": -0.83, "the_orbital_that_is_emptied_in_ωB97M-V": {"percent_on": {"N 2p": 67, "O 2p": 26}, "rms_radius_Å": 1.7, "without_that_electron_it_is_a": "doublet"}}, "attachment": {"notes": ["At the neutral's structure, Si(NH2)(OMe)3⁻ isn't bound in these calculations, so no vertical affinity is given.", "No form of Si(NH2)(OMe)3⁻ was found that holds its electron and lies less than 1 eV above Si(NH2)(OMe)3, in ωB97X-D3(BJ) and without zero-point energy."]}, "breaking": {"a_threshold_is": "The least energy that an electron has to bring, for two parts at rest in their lowest forms. An ion can appear later than that, since no barrier or rate of breaking is calculated, and attachment happens only at the molecule's resonances, which aren't calculated either. A negative threshold means that the step gives out energy. To break a bond into neutrals or an ion pair, an electron usually has to excite the molecule first, which can take several eV more than the energy given. Only the breaks that are listed were calculated, and another, such as one within a ligand or the loss of H2 or HX, may need less.", "breaks": [{"parts": [{"species": "Si(OMe)3", "name": "trimethoxosilicon", "spins": {"Si(OMe)3": "doublet", "Si(OMe)3⁺": "singlet", "Si(OMe)3⁻": "singlet"}, "in_ωB97M-V_eV": {"adiabatic ionisation energy": 5.95, "adiabatic electron affinity": 1.53}}, {"species": "NH2", "name": "amino radical", "spins": {"NH2": "doublet", "NH2⁺": "triplet", "NH2⁻": "singlet"}, "in_ωB97M-V_eV": {"adiabatic ionisation energy": 11.11, "adiabatic electron affinity": 0.67}}], "thresholds": [{"bond dissociation energy at 0 K": "Si(NH2)(OMe)3 → Si(OMe)3 + NH2", "eV": {"ωB97M-V": 5.01, "PBE0-D3(BJ)": 4.73, "r²SCAN-D4": 4.61, "B2GP-PLYP-D3(BJ)": 4.87, "CCSD(T)": 4.96}, "agreement": "They agree on its sign, and span 0.40 eV (8% of ωB97M-V's).", "of_which_eV": {"zero-point": -0.22, "spin–orbit": 0.0}}, {"dissociative ionisation": "e⁻ + Si(NH2)(OMe)3 → Si(OMe)3⁺ + NH2 + 2 e⁻", "eV": {"ωB97M-V": 10.97, "PBE0-D3(BJ)": 10.9, "r²SCAN-D4": 10.83, "B2GP-PLYP-D3(BJ)": 10.85, "CCSD(T)": 10.99}, "agreement": "They agree on its sign, and span 0.16 eV (1% of ωB97M-V's).", "of_which_eV": {"zero-point": -0.16, "spin–orbit": 0.0}, "dissociation_energy_of_Si(NH2)(OMe)3⁺_into_these_in_ωB97M-V_eV": 1.95}, {"dissociative ionisation": "e⁻ + Si(NH2)(OMe)3 → Si(OMe)3 + NH2⁺ + 2 e⁻", "eV": {"ωB97M-V": 16.12, "PBE0-D3(BJ)": 15.83, "r²SCAN-D4": 15.69, "B2GP-PLYP-D3(BJ)": 15.95, "CCSD(T)": 16.09}, "agreement": "They agree on its sign, and span 0.43 eV (3% of ωB97M-V's).", "of_which_eV": {"zero-point": -0.28, "spin–orbit": 0.0}, "dissociation_energy_of_Si(NH2)(OMe)3⁺_into_these_in_ωB97M-V_eV": 7.11}, {"dissociative attachment": "e⁻ + Si(NH2)(OMe)3 → Si(OMe)3⁻ + NH2", "eV": {"ωB97M-V": 3.48, "PBE0-D3(BJ)": 3.43, "r²SCAN-D4": 3.39, "B2GP-PLYP-D3(BJ)": 3.57, "CCSD(T)": 3.53}, "agreement": "They agree on its sign, and span 0.18 eV (5% of ωB97M-V's).", "of_which_eV": {"zero-point": -0.29, "spin–orbit": 0.0}}, {"dissociative attachment": "e⁻ + Si(NH2)(OMe)3 → Si(OMe)3 + NH2⁻", "eV": {"ωB97M-V": 4.34, "PBE0-D3(BJ)": 4.19, "r²SCAN-D4": 4.08, "B2GP-PLYP-D3(BJ)": 4.23, "CCSD(T)": 4.24}, "agreement": "They agree on its sign, and span 0.26 eV (6% of ωB97M-V's).", "of_which_eV": {"zero-point": -0.23, "spin–orbit": 0.0}}, {"ion pair": "e⁻ + Si(NH2)(OMe)3 → Si(OMe)3⁺ + NH2⁻ + e⁻", "eV": {"ωB97M-V": 10.3, "PBE0-D3(BJ)": 10.36, "r²SCAN-D4": 10.3, "B2GP-PLYP-D3(BJ)": 10.2, "CCSD(T)": 10.26}, "agreement": "They agree on its sign, and span 0.16 eV (2% of ωB97M-V's).", "of_which_eV": {"zero-point": -0.17, "spin–orbit": 0.0}}]}, {"parts": [{"species": "Si(NH2)(OMe)2", "name": "amidodimethoxosilicon", "spins": {"Si(NH2)(OMe)2": "doublet", "Si(NH2)(OMe)2⁺": "singlet", "Si(NH2)(OMe)2⁻": "singlet"}, "in_ωB97M-V_eV": {"adiabatic ionisation energy": 5.69, "adiabatic electron affinity": 1.32}}, {"species": "OCH3", "name": "methoxy radical", "spins": {"OCH3": "doublet", "OCH3⁺": "singlet", "OCH3⁻": "singlet"}, "in_ωB97M-V_eV": {"adiabatic ionisation energy, to OCH3⁺ (rearranged)": 7.17, "adiabatic electron affinity": 1.46}, "notes": ["OCH3⁺ has 1 stretched or broken C–H bond (1.89 Å) and 1 new O–H contact at a bonding distance (0.98 Å).", "In the search's def2-SVP, the lowest form with the neutral's bonds is a triplet 3.5 eV higher, which may not be a minimum."]}], "thresholds": [{"bond dissociation energy at 0 K": "Si(NH2)(OMe)3 → Si(NH2)(OMe)2 + OCH3", "eV": {"ωB97M-V": 5.32, "PBE0-D3(BJ)": 4.97, "r²SCAN-D4": 4.92, "B2GP-PLYP-D3(BJ)": 5.27, "CCSD(T)": 5.38}, "agreement": "They agree on its sign, and span 0.46 eV (9% of ωB97M-V's).", "of_which_eV": {"zero-point": -0.2, "spin–orbit": 0.0}}, {"dissociative ionisation": "e⁻ + Si(NH2)(OMe)3 → Si(NH2)(OMe)2⁺ + OCH3 + 2 e⁻", "eV": {"ωB97M-V": 11.01, "PBE0-D3(BJ)": 10.88, "r²SCAN-D4": 10.87, "B2GP-PLYP-D3(BJ)": 11.01, "CCSD(T)": 11.17}, "agreement": "They agree on its sign, and span 0.30 eV (3% of ωB97M-V's).", "of_which_eV": {"zero-point": -0.14, "spin–orbit": 0.0}, "dissociation_energy_of_Si(NH2)(OMe)3⁺_into_these_in_ωB97M-V_eV": 2.0}, {"dissociative ionisation": "e⁻ + Si(NH2)(OMe)3 → Si(NH2)(OMe)2 + OCH3⁺ (rearranged) + 2 e⁻", "eV": {"ωB97M-V": 12.49, "PBE0-D3(BJ)": 12.34, "r²SCAN-D4": 12.36, "B2GP-PLYP-D3(BJ)": 12.44, "CCSD(T)": 12.52}, "agreement": "They agree on its sign, and span 0.18 eV (1% of ωB97M-V's).", "of_which_eV": {"zero-point": -0.09, "spin–orbit": 0.0}, "dissociation_energy_of_Si(NH2)(OMe)3⁺_into_these_in_ωB97M-V_eV": 3.48}, {"dissociative attachment": "e⁻ + Si(NH2)(OMe)3 → Si(NH2)(OMe)2⁻ + OCH3", "eV": {"ωB97M-V": 3.99, "PBE0-D3(BJ)": 3.89, "r²SCAN-D4": 3.91, "B2GP-PLYP-D3(BJ)": 4.17, "CCSD(T)": 4.14}, "agreement": "They agree on its sign, and span 0.28 eV (7% of ωB97M-V's).", "of_which_eV": {"zero-point": -0.25, "spin–orbit": 0.0}}, {"dissociative attachment": "e⁻ + Si(NH2)(OMe)3 → Si(NH2)(OMe)2 + OCH3⁻", "eV": {"ωB97M-V": 3.86, "PBE0-D3(BJ)": 3.6, "r²SCAN-D4": 3.53, "B2GP-PLYP-D3(BJ)": 3.77, "CCSD(T)": 3.84}, "agreement": "They agree on its sign, and span 0.33 eV (9% of ωB97M-V's).", "of_which_eV": {"zero-point": -0.23, "spin–orbit": 0.0}}, {"ion pair": "e⁻ + Si(NH2)(OMe)3 → Si(NH2)(OMe)2⁺ + OCH3⁻ + e⁻", "eV": {"ωB97M-V": 9.54, "PBE0-D3(BJ)": 9.5, "r²SCAN-D4": 9.48, "B2GP-PLYP-D3(BJ)": 9.51, "CCSD(T)": 9.63}, "agreement": "They agree on its sign, and span 0.15 eV (2% of ωB97M-V's).", "of_which_eV": {"zero-point": -0.17, "spin–orbit": 0.0}}]}], "notes": ["In ωB97M-V the lowest dissociative ionisation here is e⁻ + Si(NH2)(OMe)3 → Si(OMe)3⁺ + NH2 + 2 e⁻, at 10.97 eV. Another is lower in PBE0-D3(BJ).", "In ωB97M-V the lowest dissociative attachment here is e⁻ + Si(NH2)(OMe)3 → Si(OMe)3⁻ + NH2, at 3.48 eV. It's the lowest in the other methods too."]}, "structures": [{"species": "Si(NH2)(OMe)3", "spin": "singlet", "in_ωB97X-D3(BJ)": {"parts": [{"part": "Si", "count": 1, "Hirshfeld_charge_e": 0.53}, {"part": "NH2", "count": 1, "distances_Å": {"Si–N": 1.701}, "Hirshfeld_charge_e": -0.08}, {"part": "OMe", "count": 3, "distances_Å": {"Si–O": 1.636}, "Hirshfeld_charge_e": -0.15}], "angles_degrees": {"N–Si–O": [106, 108, 117], "O–Si–O": [105, 106, 114]}, "zero_point_energy_eV": 4.234, "atoms_Å": "Si 0.000 0.000 0.000; N 1.428 -0.205 -0.901; H 2.160 0.486 -0.901; H 1.455 -0.799 -1.713; C -0.941 2.383 -0.765; O -1.143 0.989 -0.626; H -0.061 2.600 -1.397; H -0.797 2.864 0.217; H -1.829 2.819 -1.248; C -2.004 -1.677 0.558; O -0.674 -1.480 0.102; H -2.222 -2.755 0.528; H -2.727 -1.145 -0.081; H -2.127 -1.323 1.595; C 1.288 0.038 2.346; O 0.393 0.667 1.445; H 1.478 0.725 3.186; H 2.248 -0.204 1.860; H 0.857 -0.896 2.745"}}, {"species": "Si(NH2)(OMe)3⁺", "spin": "doublet", "⟨S²⟩_in_ωB97M-V": 0.75, "starts_relaxed": {"by the learned potential": 36, "by DFT": 3}, "in_ωB97X-D3(BJ)": {"parts": [{"part": "Si", "count": 1, "Hirshfeld_charge_e": 0.62, "Hirshfeld_spin": 0.03}, {"part": "NH2", "count": 1, "distances_Å": {"Si–N": 1.84}, "Hirshfeld_charge_e": 0.44, "Hirshfeld_spin": 0.85}, {"part": "OMe", "count": 1, "distances_Å": {"Si–O": 1.597}, "Hirshfeld_charge_e": -0.01, "Hirshfeld_spin": 0.09}, {"part": "OMe", "count": 2, "distances_Å": {"Si–O": 1.589}, "Hirshfeld_charge_e": -0.03, "Hirshfeld_spin": 0.01}], "angles_degrees": {"N–Si–O": [99, 105], "O–Si–O": [114, 116, 120]}, "zero_point_energy_eV": 4.206, "atoms_Å": "Si 0.000 0.000 0.000; N 1.300 -0.427 -1.231; H 2.110 0.167 -1.422; H 1.223 -1.224 -1.866; C -0.882 2.511 -0.733; O -0.811 1.080 -0.853; H -0.556 2.956 -1.683; H -0.249 2.868 0.092; H -1.930 2.784 -0.547; C -2.005 -1.805 0.580; O -0.685 -1.426 0.148; H -2.149 -2.859 0.310; H -2.761 -1.188 0.074; H -2.091 -1.691 1.670; C 1.127 0.062 2.512; O 0.796 0.623 1.230; H 0.647 0.671 3.291; H 2.218 0.102 2.639; H 0.782 -0.980 2.587"}}], "run_times": ["ωB97X-D3(BJ) relaxations of a neutral species, with its vibrations, and its single points in four functionals and with spin–orbit coupling, and its ions at that structure, its Hartree–Fock orbitals and its dipole in small fields, in PySCF, 3 runs (14 to 19 atoms): 454 to 828 s each on 8 vCPUs (AMD EPYC, Intel Xeon).", "CCSD(T) in a quadruple-zeta basis, in PySCF, 3 runs (19 atoms): 780 to 6,683 s each on 32 vCPUs (AMD EPYC, Intel Xeon).", "search over the ions' shapes, conformers and spins, with the learned potential OrbMol-v2, 5 runs (3 to 19 atoms): 16 to 119 s each on 4 vCPUs (AMD EPYC).", "ωB97X-D3(BJ) relaxations of a cation, with its vibrations, and its single points in four functionals and with spin–orbit coupling, in PySCF, 3 runs (14 to 19 atoms): 343 to 1,062 s each on 8 vCPUs (AMD EPYC, Intel Xeon).", "ωB97X-D3(BJ) relaxations of an anion, in PySCF (19 atoms): 523 s on 8 vCPUs (AMD EPYC).", "CCSD(T) in a quadruple-zeta basis, in PySCF, 12 runs (14 to 16 atoms): 190 to 4,320 s each on 16 vCPUs (AMD EPYC, Intel Xeon).", "ωB97X-D3(BJ) relaxations of an anion, with its vibrations, and its single points in four functionals and with spin–orbit coupling, in PySCF, 2 runs (14 to 16 atoms): 580 to 639 s each on 8 vCPUs (AMD EPYC).", "ωB97X-D3(BJ) relaxations of a neutral species, with its vibrations, and its single points in four functionals and with spin–orbit coupling, and its ions at that structure, its Hartree–Fock orbitals and its dipole in small fields, in PySCF, 2 runs (3 to 5 atoms): 36 to 64 s each on 4 vCPUs (AMD EPYC).", "CCSD(T) in a quadruple-zeta basis, in PySCF, 6 runs (3 to 5 atoms): 9 to 30 s each on 4 vCPUs (AMD EPYC).", "ωB97X-D3(BJ) relaxations of a cation, with its vibrations, and its single points in four functionals and with spin–orbit coupling, in PySCF, 2 runs (3 to 5 atoms): 22 to 71 s each on 4 vCPUs (AMD EPYC).", "ωB97X-D3(BJ) relaxations of an anion, with its vibrations, and its single points in four functionals and with spin–orbit coupling, in PySCF, 2 runs (3 to 5 atoms): 26 to 70 s each on 4 vCPUs (AMD EPYC)."]}